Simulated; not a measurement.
{"formula": "AlRhO3", "space_group": "P6_3/mmc", "property": "spin–orbit splittings at the band edges", "method": {"name": "r²SCAN with spin–orbit coupling", "program": "dft", "known_error": "In our tests on 11 semiconductors with no atom heavier than tellurium, r²SCAN's split-off energies were typically 5% under the measured ones (in Carrier and Wei, arXiv:cond-mat/0403409), while its gaps are usually too narrow, and its spin splittings have had only one test against measurement (Sakano et al., arXiv:1205.3005)."}, "notes": ["The bands, and so the gap, were made self-consistent with spin–orbit coupling, with no atom moved.", "The crystal has an inversion, which with time reversal keeps every level twofold, so no band's spins are split.", "Coordinates of k are in the reciprocal axes of the conventional cell.", "The remaining notes are on the crystal's structure and ground state.", "In our tests on compounds of Rh, Ir, Pd, Pt or Au with oxygen or a halogen, the gap in r²SCAN was typically 30 to 50% narrower than HSE06's, which may itself be too wide."], "structure": {"cell": {"a": 3.116, "c": 11.757}, "sites": [["Al", "2c", "1/3", "2/3", 0.25], ["Rh", "2a", 0, 0, 0], ["O", "2b", 0, 0, 0.25], ["O", "4f", "1/3", "2/3", 0.0861]], "relaxed_in": "r²SCAN", "starting_structure": "a calculated one from the Materials Project"}, "values": {"r²SCAN_gap_without_the_coupling_eV": 2.23, "r²SCAN_gap_with_the_coupling_eV": 2.22, "valence_top_at": "near k = (0.14, 0, 0)", "conduction_bottom_at": "near k = (0.28, 0, 0)", "valence_spin_splitting_meV": 0, "valence_spin_splitting_coefficient_α_eV_Å": 0, "conduction_spin_splitting_meV": 0, "conduction_spin_splitting_coefficient_α_eV_Å": 0}, "ground_state": {"method": "r²SCAN", "program": "dft", "energy_above_hull_meV_per_atom": 39, "magnetic_order": "none"}, "notes_on_the_results": {"notes": ["Without the coupling, neither edge is a threefold level that lies clear of the other bands, so no split-off energy is given.", "The remaining notes are on the crystal's structure and ground state.", "The crystal lies 39 meV per atom above another structure of this formula, one from our own calculations in space group P6_3/mmc too but with its atoms arranged differently."]}, "run_times": {"this_property": ["r²SCAN+SOC single point with band energies (10 atoms, 128 k-points, with a search for the band edges over many further k-points): 5 s on 16 vCPUs (AMD EPYC)."]}}